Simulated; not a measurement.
{"formula": "K2Tl3Cl5", "space_group": "C2/m", "property": "Bader charges", "method": {"name": "r²SCAN+rVV10, with Bader's analysis of the density", "program": "our DFT code", "known_error": "In our tests on over 100 crystals, our DFT code's and VASP's mean charges of an element differed by 0.01 e in the median, and by about 0.3 e at most, in perchlorates, where our DFT code's match a calculation with all the electrons."}, "notes": ["A Bader charge is not an oxidation state: in a salt it's usually smaller, and in an alloy it also counts how the atoms share the space.", "Our own script averages the atoms' charges, and gives any maximum of the density on a bond between two like atoms of a non-metal or metalloid to those atoms.", "The values leave out spin–orbit coupling.", "The remaining notes are on the crystal's structure and ground state.", "Without spin–orbit coupling, the gap in r²SCAN+rVV10 of a halide of Tl or Pb is typically about 10% too narrow.", "With spin–orbit coupling a gap in r²SCAN+rVV10 is usually too narrow, so it needn't be nearer the real one than the gap without."], "structure": {"cell": {"a": 16.465, "b": 4.136, "c": 11.322, "beta": 126.67}, "sites": [["K", "4i", 0.1663, 0, 0.7678], ["Tl", "2a", 0, 0, 0], ["Tl", "4i", 0.3901, 0, 0.6361], ["Cl", "2d", 0, 0.5, 0.5], ["Cl", "4i", 0.2209, 0, 0.3022], ["Cl", "4i", 0.3868, 0, 0.0743]], "relaxed_in": "r²SCAN+rVV10", "starting_structure": "a calculated one from the Alexandria database"}, "values": {"mean_charges_e": {"K": 0.86, "Tl": 0.7, "Cl": -0.77}, "mean_basin_volumes_Å3": {"K": 21.7, "Tl": 32.0, "Cl": 33.9}}, "ground_state": {"method": "r²SCAN+rVV10", "program": "our DFT code", "energy_above_hull_meV_per_atom": 67, "magnetic_order": "none"}, "run_times": {"this_property": ["Our DFT code, r²SCAN+rVV10 single point with Bader charges (10 atoms, 135 k-points): 9 s on 16 vCPUs (Intel Xeon)."]}}